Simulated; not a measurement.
{"formula": "Bi5TiNbWO15", "space_group": "C2", "property": "refractive index and optical absorption", "method": {"name": "r²SCAN by independent particles, moved to HSE06's gap, without excitons, local fields, phonons or spin–orbit coupling", "program": "dft", "known_error": "In our tests on 54 crystals with direct gaps over 1.2 eV, it missed the refractive index measured below the gap by 3% on average, while Abbe numbers were about a quarter too high, and absorption near the edge was often only half the measured."}, "notes": ["If p, d or f levels of Bi and W form a band edge, spin–orbit coupling mixes them, which can brighten a weak or forbidden transition, though not one that parity forbids, and can shrink the spread between polarisations.", "The onsets share the error of HSE06's gap. In our tests on 25 oxides of early transition metals to which it gave 2 to 4 eV, HSE06 missed the measured gap, mostly an edge of absorption, by 0.4 eV on average, and was usually too wide.", "Coordinates of k are in the reciprocal axes of the conventional cell."], "caution": "Some of these results are doubtful; see the notes after them.", "values": {"refractive_index_at_long_wavelengths": 2.36, "electronic_permittivity": 5.57, "refractive_index_at_589_nm": 2.45, "refractive_index_at_589_nm_by_polarisation": {"along b": 2.42, "nearly perpendicular to the bc plane": 2.45, "at 7° from c": 2.47}, "birefringence_at_long_wavelengths": 0.047, "birefringence_at_589_nm": 0.056, "abbe_number": 22, "onset_of_direct_absorption_at_1_per_μm_eV": 3.97, "onset_above_band_gap_eV": 0.86, "onset_of_direct_absorption_at_10_per_μm_eV": 4.58, "direct_absorption_at_589_nm_per_μm": 0, "efficiency_of_an_ideal_solar_cell_0.5_μm_thick_by_direct_absorption_percent": 0.3}, "structure": {"cell": {"a": 42.217, "b": 5.489, "c": 5.439, "beta": 97.1}, "sites": [["Bi", "4c", 0.0687, -0.0071, 0.0415], ["Bi", "4c", 0.069, 0.4978, 0.5889], ["Bi", "4c", 0.1298, 0, 0.5972], ["Bi", "4c", 0.1301, 0.4921, 0.1468], ["Bi", "4c", 0.2494, 0.0168, 0.7576], ["Ti", "4c", 0.1978, 0.0668, 0.2006], ["Nb", "4c", 0.1977, 0.5691, 0.7014], ["W", "2a", 0, 0.5301, 0], ["W", "2b", 0, 0.0302, 0.5], ["O", "4c", 0.0082, 0.3209, 0.2532], ["O", "4c", 0.0082, 0.8207, 0.2624], ["O", "4c", 0.0425, 0.0999, 0.6197], ["O", "4c", 0.0425, 0.6005, 0.9619], ["O", "4c", 0.0997, 0.2759, 0.3596], ["O", "4c", 0.0992, 0.2791, 0.8588], ["O", "4c", 0.0997, 0.7755, 0.3309], ["O", "4c", 0.0989, 0.7787, 0.8299], ["O", "4c", 0.1545, 0.581, 0.5919], ["O", "4c", 0.1559, 0.0895, 0.2223], ["O", "4c", 0.1987, 0.3862, -0.001], ["O", "4c", 0.199, 0.8887, 0.9035], ["O", "4c", 0.2109, 0.3148, 0.492], ["O", "4c", 0.2106, 0.8168, 0.4338], ["O", "4c", 0.25, 0.6158, 0.8253]], "relaxed_in": "r²SCAN", "starting_structure": "a calculated one from the Materials Project"}, "ground_state": {"method": "r²SCAN", "program": "dft", "energy_above_hull_meV_per_atom": 1, "magnetic_order": "none"}, "notes_on_the_results": {"notes": ["Every transition is moved up by 0.86 eV, which makes the least direct gap 3.20 eV, as in HSE06. The band gap in HSE06 is 3.11 eV, and without phonons nothing is absorbed between the two.", "The transition across r²SCAN's least direct gap, at a point near k = (0.36, 0, 0.15), is forbidden or nearly so: its Kane energy 2|p|²/m is under 0.01 eV. The first transition at that point whose mean Kane energy is 1 eV or more lies 1.58 eV higher.", "Direct absorption that is under 1 per μm, but can still matter in a thick piece, begins at the least direct gap of 3.20 eV.", "Some polarisation reaches 1 per μm at 3.77 eV, and at 4.07 eV all of them do, a spread of 0.30 eV. The first polarisation lies along c and the last nearly perpendicular to the bc plane, 84° apart. In between, the strongest absorption falls back to 0.68 per μm, at 3.90 eV.", "Up to 10 eV, the mean ε₂, smoothed by 0.1 eV, has a peak of 9.0 at 6.3 eV.", "Sunlight (AM1.5G) offers 1.3 mA/cm² above the band gap of 3.11 eV, of which a film 500 nm thick on a mirror, with no reflection at its front, absorbs 0.1 by direct transitions. With only the radiative loss of a perfect absorber with that gap, a film's efficiency would be 0.3%.", "Spin–orbit coupling, which is left out, narrows the least direct gap by 0.14 eV, and may move the onsets by as much.", "The remaining notes are on the crystal's structure and ground state.", "Without spin–orbit coupling, a wide gap in r²SCAN of an oxide of Bi is typically within about 10% of the measured edge of absorption."]}, "run_times": {"this_property": ["HSE06 single point with band energies (46 atoms, 25 k-points, bands at 8 k-points): 1.7 min on 32 vCPUs (AMD EPYC).", "r²SCAN single point with independent-particle optics (46 atoms, 25 k-points, 369 bands, k·p interpolation between the k-points): 54 s on 16 vCPUs (AMD EPYC).", "r²SCAN single point with independent-particle optics (46 atoms, 25 k-points, 1 k-point for the optics, 95 empty bands): 34 s on 16 vCPUs (AMD EPYC).", "Together these used 78 vCPU-minutes."]}}